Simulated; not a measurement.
{"step": "Ni(CH2CHCH2)(Cp)* → Ni(CH2CHCH)(Cp)* + H*", "covered_by": "Cl*, 9 in the cell, or 7.8 a nm²", "abbreviations": {"Cp": "cyclopentadienyl, C5H5"}, "face": "NiSi₂(111)", "about": "Part of a network of reactions for the thermal atomic layer deposition of NiSi2 on itself. The slab was cut from the crystal at rev-vdW-DF2's lattice (a = 5.437 Å), and is 10.9 Å thick, with its lowest 50% of atoms held and Si outermost. In rev-vdW-DF2 it had the lowest surface energy of 18 endings of 9 low-index faces that aren't polar, each in its smallest cell, at chemical potentials midway between those of the film's equilibria with its two neighbouring solids. In rev-vdW-DF2's tests of this slab with Cl, CO and an adatom, a finer k-mesh than the energies' moved an energy of adsorption by up to 0.02 eV (2.5%), a wider cell (where the site was the same) by 0.009 eV (1.1%), and more held layers by 0.01 eV (1.2%), where the percentages are of those energies' mean size.", "method": "Plane-wave PAW DFT in our DFT code. rev-vdW-DF2 made the structures and vibrations, from starts that learned potentials proposed, and r²SCAN+rVV10, optB88-vdW and RPBE are single points on those structures. optB88-vdW is close kin to rev-vdW-DF2, so their agreement shows little. RPBE has no dispersion, so it binds large fragments too weakly, to the slab and to each other. A star marks what is adsorbed. Energies are electronic, with no zero-point energy unless they say so. PET-MAD ran with D3 dispersion. The slab is Ni36Si72, with its lowest 54 atoms held, in a cell of 1.15 nm² by 32.5 Å, with a dipole correction. Its k-mesh is 2×2 shifted for structures and 3×3 shifted for energies, which are extrapolated from a Gaussian smearing of 0.2 eV. Each energy had a search for lower electronic states. rev-vdW-DF2's also tested for a magnet, and the other methods have spin only where it found one. In a bond or a structure the slab's atoms are marked (s) and the layer's (l), and z is from the slab's highest atom under the layer alone. Atoms count as bonded within 1.22 times the sum of their covalent radii plus 0.1 Å, and hollows of different stacking aren't told apart. Wavenumbers are with the slab held still, so by the reduced mass the stretch of a bond to one of its atoms is too low, by up to about half where that atom is much the lighter. The layer is held still too, so the stretch of a heavy atom's bond to one of its light atoms can be several times too low. The layer's copies are spectators, and whatever the equation names is added to them. Every structure has that same count, which stay whole on the slab but are arranged anew, and its energy is taken against the layer alone, as its own search arranged it, which needn't be the lowest way. What is added can squeeze the spectators into the rest of a small cell, which can cost more than on a wide face at this coverage. Only a metal atom that is added, bare or in a complex, may bond to spectators, and not if one of its ligands is their like. Any other bond to one counts as another species, and so as another step. Whether such a layer would form, or last at a process's temperature, isn't tested here. Each reactant and product is at its lowest found, in a cell of its own with the whole layer. But Ni(CH2CHCH2)(Cp)* was sought by landing the free molecule, so a lower form may lie behind a barrier. A path may pass through such a form, and the values still count from the given one.", "the_layer_alone_in_rev-vdW-DF2": {"copies_by_their_bonds": {"Cl to 1 Si": 9}}, "search": "The learned potential PET-MAD began 18 scans and 40 guesses with the bonds half made, tried tops in 112 further arrangements of the spectators, and refined the lowest. DFT tried 2 of its lowest paths, and a lower one may exist. Moves between sites, of the spectators too, are taken to be faster than the step.", "known_errors": ["Against 15 barriers of small molecules on Ru, Rh, Ir and NiAl, derived from measurements (three are those of functionals that match molecular beams, one of them RPBE), the mean absolute error was 0.41 eV (46% of the mean size) in rev-vdW-DF2, 0.50 (55%) in r²SCAN+rVV10, 0.35 (39%) in optB88-vdW and 0.16 (18%) in RPBE. On average rev-vdW-DF2 put the 7 from the gas 0.56 eV (77%) too low, the 5 splittings on the surface 0.29 eV (31%) too low and the 3 recombinations 0.28 eV (22%) too high. In rev-vdW-DF2, 29 differences between them of over 0.2 eV (0.87 on average) were 58% off, and 86% had the right sign. So rev-vdW-DF2 missed our pass mark (0.2 eV and 25%, with differences under 50% off and 85% right in sign). RPBE met it. Trends between faces are barely tested. No measured case had a halogen, a precursor or a large ligand, or was on Mo or a silicide.", "In all 26 whole reactions that were checked against tabulated enthalpies (of metal halides, carbonyls and RuO₄), all four methods put the way from the gaseous precursor to the film too far uphill, by a mean 1.6 to 1.9 eV a molecule (47% to 57% of the mean size). Their spread doesn't show this error, and how it's shared among the steps is unknown.", "That check is of clean faces. Among spectators only two values were checked, water's binding among O on Ru and CO's barrier to burning among O on Rh (with 0.44 of a layer, against the measured 0.5), and the mean absolute error was 0.18 eV (20% of the mean size) in rev-vdW-DF2, 0.33 (37%) in r²SCAN+rVV10, 0.18 (21%) in optB88-vdW and 0.27 (30%) in RPBE. These are too few for a pass.", "A lower arrangement may exist. A fragment that is no step's reactant has seldom had such a start.", "Of 161 random states and tops on covered faces, a search twice as long from another seed found one lower by over 0.1 eV for 29 (18%), by 1.12 eV at most, and only a higher one for 25. It found one for 1 of the 2 that had none.", "In 14 random cases with no spin in the narrower cells, VASP's r²SCAN+rVV10 gave the saddles' heights over their two ends within 0.008 eV of this program's on average (1.0% of their mean size), and 0.04 eV at worst."], "outcome": "The top is a saddle that was converged on DFT's forces, with a negative curvature along its mode. DFT relaxations from its two sides gave the structures before and after it. Those could stop at 0.05 eV/Å, so either may be a shelf and no true minimum.", "top_above_the_reactants_eV": {"covered": {"rev-vdW-DF2": 2.24, "r²SCAN+rVV10": 2.25, "optB88-vdW": 2.31, "RPBE": 3.32, "range": "1.08 eV, 43% of their mean size (0.07 eV without RPBE)"}, "clean": {"rev-vdW-DF2": 1.29, "r²SCAN+rVV10": 1.35, "optB88-vdW": 1.36, "RPBE": 1.41}}, "top_above_the_free_molecule_eV": {"covered": {"rev-vdW-DF2": 1.57, "r²SCAN+rVV10": 1.52, "optB88-vdW": 1.46, "RPBE": 3.3, "range": "1.84 eV, 94% of their mean size (0.11 eV without RPBE)", "signs": "agree"}, "clean": {"rev-vdW-DF2": -0.43, "r²SCAN+rVV10": -0.59, "optB88-vdW": -0.48, "RPBE": 0.96}}, "rise_of_the_top_from_the_clean_face_eV": {"rev-vdW-DF2": 2.0, "r²SCAN+rVV10": 2.1, "optB88-vdW": 1.94, "RPBE": 2.33, "range": "0.39 eV, 19% of their mean size (0.16 eV without RPBE)", "signs": "agree"}, "rates": {"about": "By transition-state theory, at kT/h over the highest in free energy of the top and the two sides, with no tunnelling, diffusion or count of equivalent paths. Where two fragments meet, a constant is per site, and is to be multiplied by both coverages. The adsorbate's atoms vibrate harmonically on a rigid slab, with imaginary modes and those under 50 cm⁻¹ raised to that, which understates the entropy of what is loosely bound. They leave out the layer's own vibrations and the entropy of its arrangements. The products apart have no energy here, so no rise to them is counted.", "°C": [200, 300, 400], "forward": {"rev-vdW-DF2_zero_point_change_to_the_top_eV": -0.18, "rev-vdW-DF2_prefactor_over_the_top_at_300_°C_per_s": "5.1e+11", "log10_rate_constant_per_s": {"rev-vdW-DF2": [-10.2, -6.4, -3.7], "r²SCAN+rVV10": [-10.4, -6.5, -3.7], "optB88-vdW": [-11.0, -7.0, -4.2], "RPBE": [-21.8, -15.9, -11.7], "range": [11.6, 9.5, 8.0], "range_without_RPBE": [0.8, 0.6, 0.5]}}, "from_the_gas": {"about": "Of an ideal gas that is trapped at every collision, and then either leaves or takes this step, on 15 sites a nm². It assumes a free way to where the path begins, which may be a ready hole in the layer, so the real chance may be orders of magnitude lower.", "collisions_per_site_and_s_at_10_Pa": [6300.0, 5700.0, 5300.0], "log10_chance_per_collision_if_the_way_in_is_free": {"rev-vdW-DF2": [-20.9, -18.0, -16.0], "r²SCAN+rVV10": [-20.3, -17.5, -15.5], "optB88-vdW": [-19.7, -17.1, -15.2], "RPBE": [-39.2, -33.2, -28.9], "range": [19.5, 16.1, 13.7], "range_without_RPBE": [1.2, 0.9, 0.8]}}}, "in_rev-vdW-DF2": {"apart": {"Ni(CH2CHCH2)(Cp)*": "it lies clear of the slab", "H*": "H to 1 Ni and 1 Si"}, "along_the_path": {"before": {"eV_against_the_top_on_the_structures_mesh": -1.09, "parting_C7–H9_Å": 1.11, "bonded": "C to 1 Si"}, "top": {"eV_against_the_top_on_the_structures_mesh": 0.0, "parting_C7–H9_Å": 1.46, "bonded": "C to 1 Si; H to 1 Ni"}, "after": {"eV_against_the_top_on_the_structures_mesh": -0.4, "parting_C7–H9_Å": 2.27, "bonded": "C to 1 Si; H to 1 Ni and 1 Si"}}, "at_the_top": {"bonds_to_the_slab_Å": {"C7–Si(s)": [1.89], "H9–Ni(s)": [1.69]}, "own_bonds_Å": {"Ni1–C2": 1.95, "Ni1–C5": 1.98, "C2–C5": 1.42, "C5–C7": 1.44, "Ni1–C10": 2.15, "Ni1–C12": 2.12, "C10–C12": 1.43, "Ni1–C14": 2.1, "C12–C14": 1.43, "Ni1–C16": 2.05, "C14–C16": 1.43, "Ni1–C18": 2.11, "C10–C18": 1.42, "C16–C18": 1.45}, "bader_charge_e": -0.31, "bader_charges_e": {"Ni1": 0.6, "C2": -0.12, "C5": -0.08, "C7": -0.77, "C10": -0.09, "C12": -0.11, "C14": -0.1, "C16": -0.1, "C18": -0.1}, "work_function_eV": {"the_layer_alone": 5.79, "with_it": 4.63}, "moment_of_the_cell_μB": 0.4, "wavenumbers_cm-1": "773i 36 58 69 72 87 118 123 227 263 281 298 311 347 478 497 561 566 620 668 743 769 780 803 812 821 872 877 885 925 941 982 994 1010 1037 1046 1077 1109 1161 1197 1210 1248 1319 1322 1391 1398 1422 1454 2962 3016 3087 3105 3136 3139 3148 3156 3166", "to_the_nearest_spectators_Å": ["H6–Cl(l) 2.62", "H8–Cl(l) 2.67", "H11–Cl(l) 2.76"], "structure_Å": "Ni1 0.00 0.00 4.12; C2 -1.94 -0.03 3.98; H3 -2.29 1.01 3.93; H4 -2.46 -0.67 4.69; C5 -1.36 -0.63 2.83; H6 -1.41 -1.71 2.69; C7 -0.81 0.19 1.78; H8 -0.62 1.24 2.03; H9 -1.90 0.57 0.88; C10 1.86 -0.88 4.75; H11 2.48 -1.55 4.16; C12 1.94 0.55 4.77; H13 2.63 1.15 4.19; C14 0.96 1.05 5.67; H15 0.77 2.10 5.90; C16 0.22 -0.06 6.16; H17 -0.62 -0.02 6.85; C18 0.79 -1.27 5.61; H19 0.45 -2.28 5.78; Si(s) -0.24 -0.33 0.06; Ni(s) -2.31 0.85 -0.74; Cl(l) -1.13 -4.32 2.62; Cl(l) -2.38 3.25 2.10; Cl(l) 3.51 -0.25 1.96"}}, "notes": ["Ni(CH2CHCH2)(Cp)* is bound differently on the clean face (Ni to 1 Si; C to 1 Si), so the two faces' values are of unlike states.", "The two faces' tops are bound in unlike ways, so their difference includes a change of path."], "doubts": ["The barrier to getting through the layer from the gas has no estimate here, and may be what limits this step."], "notes_on_the_results": {"doubts": ["The top, with the layer, moves an atom of the slab by about 1.11 Å, so it doesn't simply lie on the face as that was cut."]}, "run_times": ["a search for a fragment's layers with the learned potential PET-MAD (126 atoms): 3,204 s on 16 vCPUs (AMD EPYC).", "anneals by molecular dynamics, and relaxations with a learned potential, and not DFT (117 atoms): 28 s on one shared H100.", "relaxations with a learned potential, and not DFT (117 atoms): 1 s on one shared H100.", "rev-vdW-DF2 relaxation of a slab in our DFT code, 2 runs (117 atoms): 87 to 136 s each on 16 vCPUs (AMD EPYC, Intel Xeon).", "rev-vdW-DF2 single point on a slab in our DFT code, with a search for lower electronic states, 3 runs (117 atoms): 49 to 599 s each on 16 vCPUs (AMD EPYC, Intel Xeon).", "a search for a fragment's poses with the learned potential PET-MAD (127 atoms): 819 s on 16 vCPUs (AMD EPYC).", "a search for a step's saddles with the learned potential PET-MAD, 2 runs (127 to 136 atoms): 2,394 to 4,428 s each on 16 vCPUs (AMD EPYC, Intel Xeon).", "a search for a fragment's poses among spectators with the learned potential PET-MAD (136 atoms): 1,601 s on 16 vCPUs (AMD EPYC).", "rev-vdW-DF2 search for a saddle and its ends in our DFT code, with the learned potential PET-MAD choosing the steps (136 atoms): 3,227 s on 16 vCPUs (Intel Xeon).", "r²SCAN+rVV10 single point on a slab in our DFT code, with a search for lower electronic states (117 atoms): 202 s on 16 vCPUs (AMD EPYC).", "optB88-vdW single point on a slab in our DFT code, with a search for lower electronic states (117 atoms): 56 s on 16 vCPUs (Intel Xeon).", "RPBE single point on a slab in our DFT code, with a search for lower electronic states (117 atoms): 91 s on 16 vCPUs (Intel Xeon).", "rev-vdW-DF2 single point on a slab in our DFT code, with a search for lower electronic states (136 atoms): 398 s on 32 vCPUs (Intel Xeon).", "r²SCAN+rVV10 single point on a slab in our DFT code, with a search for lower electronic states (136 atoms): 447 s on 32 vCPUs (Intel Xeon).", "optB88-vdW single point on a slab in our DFT code, with a search for lower electronic states (136 atoms): 278 s on 32 vCPUs (AMD EPYC).", "RPBE single point on a slab in our DFT code, with a search for lower electronic states (136 atoms): 289 s on 32 vCPUs (AMD EPYC).", "rev-vdW-DF2 force constants of an adsorbate by finite differences in our DFT code, 4 runs (136 atoms): 1,309 to 1,625 s each on 16 vCPUs (Intel Xeon)."]}